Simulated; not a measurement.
{"property": "capture of carriers at a defect's level", "host": "wurtzite GaN", "formula": "GaN", "space_group": "P6_3mc", "defect": "In on a site of Ga next to a vacancy of Ga", "symbol": "In_Ga–v_Ga", "level": "(+1/0)", "series": ["Capture at the levels of In_Ga–v_Ga in wurtzite GaN", "Capture at the (+1/0) level of In_Ga in wurtzite GaN, alone and with a neighbouring defect", "Capture at the (+1/0) level of v_Ga in wurtzite GaN, alone and with a neighbouring defect"], "method": "Every value is calculated by DFT, and not measured, in our plane-wave PAW DFT code. Each is under its method's name: the screened hybrid HSE06; DD-r²SCAN, which is r²SCAN with a share of 1/ε∞ = 0.184 of unscreened exact exchange; the middle-range hybrid HISS; or plain r²SCAN, whose gap is too narrow. The cell has 156 sites, on r²SCAN's lattice, with one mean-value k-point and smooth cutoffs centred on 480 eV (HSE06 and HISS) and 510 eV (DD-r²SCAN and r²SCAN). Each charge's start came from a search of many sites, shapes and spins in r²SCAN and HSE06, on an earlier build. HSE06 relaxed those starts. To find two states that a downhill path joins, one charge's structure is then given the other charge and relaxed. Each method relaxed both states at those spins, and followed each along the line through the minima, with closed shells kept unpolarised. Lower electronic states were searched for at both minima's structures, and not at the other points. The points take a looser SCF tolerance than the default, which moved a test's energy by under 0.2 meV. Where the carrier leaves its orbital on the defect, the difference of the two curves is extended as a straight line. Levels have Kumagai and Oba's correction (Phys. Rev. B 89, 195205), and count from that method's own band edges. The ions beyond the cell are added, as a second vibration that a point charge displaces, to the relaxation energies, Huang–Rhys factors, light, barriers and cross-sections. Cross-sections follow Alkauskas, Yan and Van de Walle (Phys. Rev. B 90, 075202), on each method's anharmonic curves. All take HSE06's electron–phonon coupling with the bands within 26 meV of the edge, uncorrected for the cell's charge, and a point charge's Sommerfeld factor at HSE06's harmonic mean mass. That analysis is by our own code. There is no spin–orbit coupling, dispersion term, vibrational entropy or narrowing of the gap by vibrations.", "lab_check": {"result": "This kind missed most of the marks that were set before it was compared with measurements. Only its levels passed. The figures are HSE06's, mostly for Si, Ge and GaN, and no gate oxide or silicon nitride was checked.", "levels": "Passed in HSE06 and DD-r²SCAN, and missed in the other two. 55 of 57 were found, and missed by 0.13 eV on average (10% of the gap), and by up to 0.67. DD-r²SCAN's missed by 0.13, HISS's by 0.18 and r²SCAN's by 0.28. Differences within a host missed by 0.14 eV, which is 90% of their mean size, though those over 0.2 eV had the right sign in 93% of pairs. The only three in oxides (Ga₂O₃ and ZnO) were all about 0.4 eV too shallow (34 to 71% of their depth). HSE06's gaps of GaN and AlN are 8% too narrow, and the other hybrids' 5 to 16% too wide. Oxides' gaps may be further off.", "relaxation_energies": "Missed. 20 were too large by 0.17 eV on average (53% of the measured mean), as an offset and not a factor, and the other hybrids' were larger still. In GaN about 0.07 eV of that comes from how the measured ones are defined. Changes within a host were good to 28%, and those over 0.1 eV had the right sign in 96% of pairs. Ten phonon energies were 37% too low, largely as they leave out the ions beyond the cell.", "light": "Missed. All 16 energies were too low, by 0.45 eV on average (17%; DD-r²SCAN's missed by 12% and HISS's by 11%) and by up to 1.3 in ZnO, though changes over 0.2 eV within a host all had the right sign. Ten widths in GaN were within 11% on average, but their order was unreliable.", "cross_sections": "Missed badly. 30 of 44 got a value. The 16 that release under three times their relaxation energy were off by a median factor of 10, and by up to 10⁵. The other 14 were off by a median factor of about 6,000, and by up to 10¹⁰ or more, nearly all too low, as were all 7 at attractive centres.", "barriers": "Missed. The cross-sections' own had a value for only 11, which missed by 0.02 eV on average, or as much as their size. Of the 16 classical barriers on the curves, 8 were under 0.1 eV, and the rest were 0.12 to 2.3 eV. So a high barrier or a small cross-section here doesn't show that the real capture is slow."}, "known_error": "A random sample, of 69 levels of 25 defects, was repeated in HSE06 in a cell about twice as large, at one k-point. In gaps over 2 eV the levels moved by 0.3% of the gap on average, the relaxation energies by 1.5% of their mean and the barriers by 5% of theirs. In narrower gaps those were 1.3%, 7% and 27%, the last mostly in a few cases. Cross-sections typically moved under twofold, but at worst by over 10⁵ (in Ge). By the later, fuller set of those repeats, about one in nine distances between the minima, and one in seven Huang–Rhys factors, moved by 10% or more. Searching 26 crossings in all coordinates changed their barriers by about 20% of their mean, and lowered 5 by over 0.1 eV. In a small cell, VASP's HSE06 repeated 172 sums of the two relaxation energies to 0.3% of their mean in the wider gaps, and to 0.5% in the narrower. In one more it ended in another electronic state, and was 55% higher. A barrier that rests on an extended curve is rough. Searching 61 defects again, with three times the random moves, found a lower state at 7 of their 183 stable charges (4%).", "definitions": "Q is the mass-weighted distance along the straight line from the higher charge's minimum (x = 0) to the lower's (x = 1). A charge's relaxation energy is its energy at the other's structure above its own minimum. Its phonon energy is from the cell's curvature along Q about that minimum, and its Huang–Rhys factor counts the phonons in its relaxation. A barrier on the curves is the least classical energy at which the two states meet, with the carrier at its band's edge. Tunnelling or a crossing off the line can make a real activation energy far lower, and a repulsive centre's field adds to it. Marcus's is (released − λ)²/4λ, for the mean relaxation energy λ, where the two are within twofold. A capture is inverted if it releases more than the final charge's relaxation energy. Light's energies are vertical ones, between the level and that band's edge. They're given where they lie in the gap and both charges keep the carrier on the defect, and don't show that it glows. A width is at half height, for a Gaussian. It takes one vibration along the line for all those in the cell, and so is narrower than they would give wherever soft and stiff ones both take part. A cross-section is for direct capture by many phonons alone, into one final structure, and is the coefficient over √(3kT/m), with the density-of-states mass. It leaves out capture through excited or hydrogen-like states, other vibrations, Auger capture and light, so a real one can be far larger. The carrier is taken to be in its band, though many oxides trap holes by themselves. A host's atom between the sites, with an empty site beside it, has sometimes just swung aside by about 1 Å, with its bonds whole. A small v is a vacancy.", "notes_with_values_in_HSE06_unless_they_name_another_method": ["Some of these results are doubtful; see the notes after them."], "band_gap_eV": {"HSE06": 3.21, "DD-r²SCAN": 3.69, "HISS": 4.06, "r²SCAN": 2.36}, "level_above_valence_band_eV": {"HSE06": 0.67, "DD-r²SCAN": 1.0, "HISS": 1.23, "r²SCAN": 0.02}, "distance_between_the_minima_u½Å": {"HSE06": 1.92, "DD-r²SCAN": 2.09, "HISS": 2.19, "r²SCAN": 1.25}, "longest_move_of_an_atom_Å": {"HSE06": 0.21, "DD-r²SCAN": 0.23, "HISS": 0.22, "r²SCAN": 0.09}, "part_of_each_relaxation_energy_from_ions_beyond_the_cell_eV": 0.14, "states": [{"charge": 1, "net_spin_μB": 2, "structure_in_HSE06": "One In lies on a 4-fold site of Ga, with 4 N at 2.09 to 2.12 Å. A 4-fold site of Ga is empty, 3.16 Å from the In.", "relaxation_energy_eV": {"HSE06": 0.47, "DD-r²SCAN": 0.56, "HISS": 0.68, "r²SCAN": 0.28}, "phonon_energy_meV": {"HSE06": 28, "DD-r²SCAN": 29, "HISS": 31, "r²SCAN": 28}, "Huang_Rhys_factor": {"HSE06": 13.0, "DD-r²SCAN": 16.0, "HISS": 19.0, "r²SCAN": 6.6}}, {"charge": 0, "net_spin_μB": 3, "structure_in_HSE06": "One In lies on a 4-fold site of Ga, with 4 N at 2.06 to 2.15 Å. A 4-fold site of Ga is empty, 3.07 Å from the In.", "relaxation_energy_eV": {"r²SCAN": 0.29}, "phonon_energy_meV": {"HSE06": 24, "DD-r²SCAN": 26, "HISS": 30, "r²SCAN": 28}, "Huang_Rhys_factor": {"HSE06": 11.0, "DD-r²SCAN": 12.0, "HISS": 16.0, "r²SCAN": 6.9}}], "electron_capture": {"reaction": "In_Ga–v_Ga(+1) + e⁻ → In_Ga–v_Ga(0)", "centre": "attractive", "energy_released_eV": {"HSE06": 2.54, "DD-r²SCAN": 2.69, "HISS": 2.83, "r²SCAN": 2.34}, "barrier_rests_on_an_extended_curve_in": "HSE06, DD-r²SCAN and HISS", "barrier_on_the_curves_eV": {"HSE06": "1.8 to over 2.5, by whether the extension is straight or follows the carrier's eigenvalue, whose 1.8 is usually the nearer", "DD-r²SCAN": "1.9 to over 2.5, by whether the extension is straight or follows the carrier's eigenvalue, whose 1.9 is usually the nearer", "HISS": "1.7 to 2.2, by whether the extension is straight or follows the carrier's eigenvalue, whose 1.7 is usually the nearer", "r²SCAN": "over 2.5"}, "Marcus's_barrier_eV": {"HSE06": "over 2.5", "DD-r²SCAN": 2.48, "HISS": 1.91, "r²SCAN": "over 2.5"}, "emitted_light_eV": {"HSE06": 2.18, "DD-r²SCAN": 2.28, "HISS": 2.25, "r²SCAN": 2.05}, "its_width_at_0_K_eV": {"r²SCAN": 0.31}, "absorbed_light_that_frees_the_carrier_eV": {"HSE06": 3.01, "DD-r²SCAN": 3.26, "HISS": 3.51}, "no_cross_section": "No usable electron–phonon coupling was obtained."}, "hole_capture": {"reaction": "In_Ga–v_Ga(0) + h⁺ → In_Ga–v_Ga(+1)", "centre": "neutral", "energy_released_eV": {"HSE06": 0.67, "DD-r²SCAN": 1.0, "HISS": 1.23, "r²SCAN": 0.02}, "barrier_rests_on_an_extended_curve_in": "HSE06", "barrier_on_the_curves_eV": {"HSE06": 0.02, "DD-r²SCAN": 0.08, "r²SCAN": 0.06}, "Marcus's_barrier_eV": {"HSE06": 0.04, "DD-r²SCAN": 0.13, "HISS": 0.14, "r²SCAN": 0.06}, "emitted_light_eV": {"HSE06": 0.2, "DD-r²SCAN": 0.43, "HISS": 0.55}, "its_width_at_0_K_eV": {"HISS": 0.4}, "absorbed_light_that_frees_the_carrier_eV": {"HSE06": 1.03, "DD-r²SCAN": 1.41, "HISS": 1.81, "r²SCAN": 0.31}, "no_cross_section": "No usable electron–phonon coupling was obtained."}, "agreement_between_methods": {"the_level_lies": {"in the gap's lower half": "HSE06, DD-r²SCAN, HISS and r²SCAN"}, "the_electron's_capture_is": {"inverted": "HSE06, DD-r²SCAN, HISS and r²SCAN"}, "the_hole's_capture_is": {"inverted": "HSE06, DD-r²SCAN and HISS", "not inverted": "r²SCAN"}, "range_of_λ_among_the_hybrids_as_percent_of_its_mean": 42}, "atoms_in_HSE06": {"orbital_that_takes_the_carrier": "By Löwdin's projections at x = 0.5 and one k-point, which can make like atoms differ, it has 79% on N3 (mostly p), and 2% on the half of the atoms that is furthest from the defect.", "bonds_and_near_distances_that_change_most_Å_from_+1_to_0": ["N3–N6 3.474 → 3.282", "N3–N5 3.472 → 3.279", "N3–N7 3.640 → 3.474", "N3–Ga2 1.919 → 1.880", "N3–Ga1 1.919 → 1.881", "N3–In1 2.095 → 2.059", "Ga2–N9 1.951 → 1.981", "Ga1–N8 1.950 → 1.981", "N4–In1 2.119 → 2.149"], "shortest_distances_between_a_vacancy's_neighbours_Å": ["N–N 3.47 → 3.28 (3.18 in the perfect crystal)", "N–N 3.47 → 3.28 (3.18 in the perfect crystal)", "N–N 3.64 → 3.47 (3.18 in the perfect crystal)", "N–N 3.62 → 3.57 (3.18 in the perfect crystal)", "N–N 3.64 → 3.61 (3.18 in the perfect crystal)", "N–N 3.65 → 3.61 (3.18 in the perfect crystal)"], "columns": "atom | place at x = 0, in Å from the defect's middle | move to x = 1, in Å | moments at x = 0 and 1, in μB | Bader charges likewise", "nearest_atoms": ["In1 | 0.81 -0.47 1.27 | -0.08 0.04 -0.04 | -0.02 0.01 | 1.61 1.59", "N1 | 2.51 0.55 0.63 | -0.01 -0.01 0.01 | 0.00 0.00 | -1.66 -1.67", "N2 | 0.78 -2.45 0.63 | 0.00 0.01 0.01 | 0.00 0.00 | -1.66 -1.67", "N3 | -0.97 0.56 0.85 | -0.01 0.01 -0.21 | -0.74 0.27 | -1.20 -1.50", "N4 | 0.78 -0.45 3.39 | 0.00 0.00 -0.01 | -0.03 0.01 | -1.66 -1.67", "N5 | -0.81 2.55 -1.98 | 0.00 -0.02 0.01 | 0.77 0.70 | -1.21 -1.25", "N6 | -2.62 -0.57 -1.99 | 0.02 0.01 0.01 | 0.77 0.70 | -1.21 -1.25", "N7 | 1.02 -0.59 -1.97 | -0.01 0.01 0.01 | 0.77 0.72 | -1.22 -1.25", "Ga1 | -0.84 2.41 1.33 | -0.01 -0.09 -0.04 | -0.02 0.01 | 1.70 1.69", "Ga2 | -2.51 -0.48 1.33 | 0.07 0.05 -0.04 | -0.02 0.01 | 1.70 1.69", "N8 | -0.81 2.31 3.28 | 0.00 0.00 -0.01 | -0.04 0.01 | -1.67 -1.68", "N9 | -2.41 -0.46 3.28 | 0.00 0.00 -0.01 | -0.04 0.01 | -1.67 -1.68"]}, "curves_in_HSE06": {"columns": "x | Q in u½Å | the cell's energy in eV above its own minimum, of In_Ga–v_Ga(+1) | of In_Ga–v_Ga(0). Brackets mark a point that the curve leaves out, as one charge's electrons are changing their state there or before it, and a dash one that wasn't obtained.", "points": ["-2.68 | -5.16 | 2.599 | (3.497)", "-1.97 | -3.80 | 1.402 | (2.156)", "-1.30 | -2.51 | 0.605 | (1.212)", "-0.64 | -1.24 | 0.145 | (0.581)", "0.00 | 0.00 | 0.000 | (0.217)", "0.25 | 0.48 | 0.021 | 0.126", "0.50 | 0.96 | 0.084 | 0.059", "0.75 | 1.44 | 0.187 | 0.015", "1.00 | 1.92 | 0.329 | 0.000", "1.76 | 3.39 | (0.959) | 0.165", "2.44 | 4.69 | (1.484) | 0.615", "3.13 | 6.03 | – | 1.408", "3.86 | 7.43 | – | 2.607"]}, "host_crystal": {"primitive_cell_Å": ["3.1839 0.0000 0.0000", "-1.5920 2.7574 0.0000", "0.0000 0.0000 5.1846"], "supercell_matrix": [[3, -1, 1], [-2, -3, 2], [1, -2, -2]], "nearest_image_Å": 12.6, "means_over_directions_in_r²SCAN": {"optical_permittivity": 5.43, "static_permittivity": 9.95, "mean_longitudinal_optical_phonon_meV": 91}, "masses_of_one_band_and_valley_in_HSE06": {"electron": {"density_of_states": 0.2, "harmonic_mean": 0.2}, "hole": {"density_of_states": 1.4, "harmonic_mean": 0.51}}}, "notes_on_the_results": {"notes_with_values_in_HSE06_unless_they_name_another_method": ["The search for starts, in HSE06 or r²SCAN, met a state well under its own lowest In_Ga–v_Ga(+1), at this charge or another, in which the host had rearranged further or another defect had formed. That state wasn't taken as a start.", "In_Ga–v_Ga(+1) has opposed moments, and may be a broken-symmetry stand-in for its true spin state.", "In the search for starts In_Ga–v_Ga(0) had another spin within 0.1 eV, so its spin is undecided.", "One carrier changes the net spin by only 1 μB, so no single capture joins the two charges' lowest states.", "In HSE06, DD-r²SCAN and HISS In_Ga–v_Ga(0) changes its electronic state on the way to the conduction band, probably as its remaining hole hops to the carrier's atom. Its curve is extended from before that change."]}, "run_times": ["HSE06 relaxation and search for lower electronic states in our DFT code, 3 runs (155 atoms): 21 to 34 s each on one H100.", "HSE06 in our DFT code: both charges' relaxations, the points of both curves, and the searches for lower electronic states (155 atoms): 216 s on one H100.", "HSE06 relaxation of the perfect supercell, and band edges in the primitive cell, in our DFT code (156 atoms): 19 s on one H200.", "HSE06 electron–phonon couplings with the band edges in our DFT code (155 atoms): 88 s on one H100.", "DD-r²SCAN in our DFT code: both charges' relaxations, the points of both curves, and the searches for lower electronic states (155 atoms): 271 s on one H100.", "DD-r²SCAN relaxation of the perfect supercell, and band edges in the primitive cell, in our DFT code (156 atoms): 17 s on one H200.", "HISS in our DFT code: both charges' relaxations, the points of both curves, and the searches for lower electronic states (155 atoms): 289 s on one H100.", "HISS relaxation of the perfect supercell, and band edges in the primitive cell, in our DFT code (156 atoms): 28 s on one H200.", "r²SCAN in our DFT code: both charges' relaxations, the points of both curves, and the searches for lower electronic states (155 atoms): 1,128 s on 32 vCPUs (AMD EPYC 9755).", "r²SCAN relaxation of the perfect supercell, and band edges in the primitive cell, in our DFT code (156 atoms): 12 s on one H200."]}